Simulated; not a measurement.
{"material": "amorphous Hf₂Y₂O₇ on Ga₂AsSb", "family": "amorphous insulators on silicon, germanium and other cubic channels", "design": {"channel": "Ga2AsSb", "host": "Y", "guest": "Hf", "share": 0.5, "nitrogen": 0}, "what": "one periodic stack of amorphous Hf₂Y₂O₇ and Ga₂AsSb(001), with two interfaces", "formula": "Ga48Hf24Y24As20O96Sb20", "method": "A stack is periodic, with two abrupt interfaces on Ga₂AsSb(001), and has no native oxide, interlayer, hydrogen or fixed charge. Both of the channel's faces end in Ga. The insulator has just enough extra anions to take the electrons of the faces' cut bonds. The channel is an unstrained, ordered cell of eight atoms, and not a random alloy. The insulator was melted and quenched between the faces by the learned potential PET-MAD, with every mass set to 25 u, under restraints that keep the channel whole, its back bonds free of anions, the anions apart and the film unpolarised. Then r²SCAN relaxed it for up to about eight steps at one k-point, with the channel's inner planes held, and lined up the two sides by the potentials at their atoms. The insulator's edges are medians over 6 cells of the glass alone, which PET-MAD quenched and r²SCAN relaxed. They are from PBE0 with 1/ε∞ of exact exchange, in one snapshot of PET-MAD's zero-point and 300 K vibrations. The channel's edges are HSE06's at r²SCAN's lattice, with the valence edge raised as spin–orbit coupling raises r²SCAN's. The code is our DFT code, but for the channel's lattice and spin–orbit shift and the glass's ε∞, which are VASP's.", "check_against_measurements": {"summary": "This method failed its check, against internal photoemission from one group on 12 channels and photoemission from seven groups on silicon. Between channels, a change in the insulator's conduction edge over the channel's valence edge was 0.68 eV off (root mean square), where 0.5 was allowed and predicting no change gives 0.70. A change of insulator was 0.69 eV off for electrons, against 0.64, and 0.87 for holes, against 0.92. Without silica, both were about twice as far off as predicting no change. Against internal photoemission, the conduction edges of insulators other than silica lay 0.5 eV too low on silicon, on average, and 0.5 eV too high on germanium. Barriers for holes were 0.7 eV too high on average, and Al₂O₃'s and HfO₂'s on silicon 0.9 to 2.3 eV too high. Nine of the alloy channels weren't compared, SiGe among them. The channel's gap, which the barrier for electrons subtracts, is unchecked, as are the density, the permittivity and the bonds.", "properties": {}}, "caveats": ["The potential feels no long-range field, and it sets where the ions near the interface end up, and so the interface's dipole. Melting eight pairs again in r²SCAN moved their mean barriers by up to 0.7 eV, and the standard errors leave that out.", "A stack has a gap if r²SCAN gives it over 0.3 eV at its one k-point. The others are averaged in, and the mean is unsound if they are the majority.", "By our own rule, a cell is partly crystallised if its cations' strongest Bragg peak is over half a perfect crystal's. Glassy ones have 0.15 to 0.4 of it, and some lie between.", "The hybrid's gaps of these glasses can miss those of real films by about 2 eV either way. Silica's is 9.9 eV against a measured 8.9 (Afanas'ev and Stesmans, 2000)."], "this_stack": {"electron_barrier_ev": 2.58, "hole_barrier_ev": 3.2, "r2scan_gap_at_one_k_point_ev": 1.299}, "mean_of_all_stacks": {"electron_barrier_ev": 2.508, "hole_barrier_ev": 3.271, "percent_with_a_gap": 100.0}, "partly_crystallised": false, "strongest_bragg_peak_of_the_cations": 0.32, "mean_atom_of_the_channel_faces": {"bonds_to_insulator_anions": 2.0, "bonds_to_insulator_cations": 0.0, "bonds_along_the_face": 0.0, "share_with_under_four_bonds": 0.062}, "largest_force_left_ev_angstrom": 0.072, "quench_ps": 13.8, "structure_from_learned_potential": {"lattice_angstrom": [[11.814, 0.0, 0.0], [0.0, 11.814, 0.0], [0.0, 0.0, 31.326]], "sites_fractional": [["Ga", 0.0087, 0.9858, 0.4759], ["Ga", 0.2614, 0.2889, 0.4566], ["Ga", 0.0139, 0.5322, 0.4816], ["Ga", 0.2297, 0.7435, 0.4683], ["Ga", 0.5203, 0.0116, 0.4582], ["Ga", 0.7177, 0.238, 0.4702], ["Ga", 0.4073, 0.4917, 0.4989], ["Ga", 0.7841, 0.7806, 0.4758], ["As", 0.11, 0.3906, 0.4249], ["Sb", 0.3705, 0.1297, 0.4181], ["As", 0.1243, 0.8768, 0.4234], ["Sb", 0.3815, 0.619, 0.4294], ["As", 0.6111, 0.3786, 0.428], ["Sb", 0.8857, 0.1316, 0.4306], ["As", 0.6364, 0.8685, 0.4248], ["Sb", 0.8711, 0.6221, 0.4274], ["Ga", 0.0084, 0.2509, 0.378], ["Ga", 0.2363, 0.9979, 0.3755], ["Ga", 0.0055, 0.7473, 0.378], ["Ga", 0.2428, 0.5049, 0.3782], ["Ga", 0.5178, 0.2566, 0.376], ["Ga", 0.7505, 0.0055, 0.3796], ["Ga", 0.5138, 0.7462, 0.3788], ["Ga", 0.7335, 0.4906, 0.3796], ["As", 0.125, 0.125, 0.33], ["Sb", 0.375, 0.375, 0.33], ["As", 0.125, 0.625, 0.33], ["Sb", 0.375, 0.875, 0.33], ["As", 0.625, 0.125, 0.33], ["Sb", 0.875, 0.375, 0.33], ["As", 0.625, 0.625, 0.33], ["Sb", 0.875, 0.875, 0.33], ["Ga", 0.0087, 0.0, 0.2828], ["Ga", 0.2413, 0.25, 0.2828], ["Ga", 0.0087, 0.5, 0.2828], ["Ga", 0.2413, 0.75, 0.2828], ["Ga", 0.5087, 0.0, 0.2828], ["Ga", 0.7413, 0.25, 0.2828], ["Ga", 0.5087, 0.5, 0.2828], ["Ga", 0.7413, 0.75, 0.2828], ["As", 0.125, 0.375, 0.2357], ["Sb", 0.375, 0.125, 0.2357], ["As", 0.125, 0.875, 0.2357], ["Sb", 0.375, 0.625, 0.2357], ["As", 0.625, 0.375, 0.2357], ["Sb", 0.875, 0.125, 0.2357], ["As", 0.625, 0.875, 0.2357], ["Sb", 0.875, 0.625, 0.2357], ["Ga", 0.0087, 0.25, 0.1886], ["Ga", 0.2413, 0.0, 0.1886], ["Ga", 0.0087, 0.75, 0.1886], ["Ga", 0.2413, 0.5, 0.1886], ["Ga", 0.5087, 0.25, 0.1886], ["Ga", 0.7413, 0.0, 0.1886], ["Ga", 0.5087, 0.75, 0.1886], ["Ga", 0.7413, 0.5, 0.1886], ["As", 0.125, 0.125, 0.1414], ["Sb", 0.375, 0.375, 0.1414], ["As", 0.125, 0.625, 0.1414], ["Sb", 0.375, 0.875, 0.1414], ["As", 0.625, 0.125, 0.1414], ["Sb", 0.875, 0.375, 0.1414], ["As", 0.625, 0.625, 0.1414], ["Sb", 0.875, 0.875, 0.1414], ["Ga", 0.0177, 0.9955, 0.0947], ["Ga", 0.2378, 0.2539, 0.0919], ["Ga", 0.0057, 0.5049, 0.0936], ["Ga", 0.2538, 0.7364, 0.0952], ["Ga", 0.5025, 0.0073, 0.0946], ["Ga", 0.7518, 0.2398, 0.0943], ["Ga", 0.5096, 0.4985, 0.0927], ["Ga", 0.7435, 0.7449, 0.0948], ["As", 0.1219, 0.387, 0.0452], ["Sb", 0.3719, 0.1309, 0.0423], ["As", 0.147, 0.8702, 0.0513], ["Sb", 0.3782, 0.6186, 0.041], ["As", 0.6343, 0.3689, 0.0497], ["Sb", 0.8975, 0.1236, 0.0455], ["As", 0.6195, 0.8701, 0.054], ["Sb", 0.8818, 0.6338, 0.0427], ["Ga", 0.0021, 0.2784, 0.9948], ["Ga", 0.2827, 0.958, 0.9998], ["Ga", 0.0459, 0.7513, 0.0016], ["Ga", 0.2178, 0.5217, 0.9926], ["Ga", 0.5417, 0.2302, 0.0018], ["Ga", 0.7366, 0.9994, 0.0149], ["Ga", 0.4993, 0.7736, 0.0005], ["Ga", 0.776, 0.4654, 0.0053], ["O", 0.1286, 0.8375, 0.8605], ["Hf", 0.4485, 0.3541, 0.6674], ["Y", 0.3274, 0.2131, 0.8288], ["Y", 0.2335, 0.5545, 0.6564], ["O", 0.7408, 0.9672, 0.873], ["O", 0.3172, 0.3588, 0.503], ["O", 0.4013, 0.8748, 0.9745], ["Hf", 0.1654, 0.332, 0.7219], ["Hf", 0.8125, 0.0679, 0.6211], ["O", 0.9096, 0.0611, 0.7909], ["O", 0.2997, 0.9199, 0.7525], ["O", 0.1288, 0.033, 0.7977], ["O", 0.1732, 0.2333, 0.5797], ["O", 0.7808, 0.5898, 0.6951], ["Hf", 0.6195, 0.597, 0.9163], ["Y", 0.4802, 0.602, 0.5837], ["Hf", 0.3008, 0.8344, 0.6546], ["O", 0.5144, 0.303, 0.8186], ["O", 0.9452, 0.459, 0.8944], ["Hf", 0.3931, 0.8898, 0.5517], ["O", 0.865, 0.3821, 0.7086], ["O", 0.0656, 0.6414, 0.6554], ["Y", 0.9912, 0.8958, 0.8124], ["O", 0.9734, 0.4893, 0.805], ["O", 0.7744, 0.9821, 0.5641], ["O", 0.0261, 0.8409, 0.954], ["O", 0.7838, 0.7489, 0.5348], ["O", 0.9624, 0.027, 0.8749], ["Y", 0.9661, 0.8065, 0.6671], ["Y", 0.6276, 0.8515, 0.8389], ["O", 0.1344, 0.6459, 0.9693], ["Y", 0.782, 0.9816, 0.7337], ["O", 0.1351, 0.6286, 0.4934], ["Hf", 0.6111, 0.4484, 0.8152], ["O", 0.9345, 0.7125, 0.8064], ["Y", 0.6635, 0.835, 0.5884], ["Hf", 0.6411, 0.0786, 0.9275], ["O", 0.3162, 0.6951, 0.6939], ["O", 0.9614, 0.9596, 0.6147], ["O", 0.4925, 0.5627, 0.8076], ["O", 0.0632, 0.3777, 0.6634], ["O", 0.1488, 0.8871, 0.6678], ["O", 0.346, 0.7743, 0.8794], ["O", 0.5464, 0.8, 0.7262], ["Hf", 0.821, 0.6977, 0.758], ["O", 0.1246, 0.8188, 0.7763], ["O", 0.294, 0.7082, 0.6082], ["Y", 0.3448, 0.5831, 0.856], ["O", 0.9551, 0.4954, 0.535], ["O", 0.9421, 0.2055, 0.6187], ["O", 0.9011, 0.8788, 0.4906], ["Y", 0.123, 0.4017, 0.892], ["Y", 0.81, 0.3568, 0.9139], ["Hf", 0.8763, 0.3771, 0.7787], ["Hf", 0.3675, 0.923, 0.9064], ["O", 0.4365, 0.1044, 0.7812], ["O", 0.9653, 0.6663, 0.7262], ["Y", 0.6474, 0.3631, 0.5743], ["O", 0.688, 0.096, 0.7992], ["O", 0.557, 0.5715, 0.7132], ["Hf", 0.9226, 0.8672, 0.5572], ["O", 0.4134, 0.2164, 0.6383], ["Y", 0.4296, 0.6699, 0.7522], ["O", 0.7267, 0.248, 0.5289], ["Hf", 0.8543, 0.6057, 0.575], ["O", 0.1071, 0.4929, 0.7285], ["O", 0.6295, 0.1021, 0.9937], ["O", 0.9348, 0.7247, 0.8929], ["O", 0.0275, 0.7339, 0.5636], ["O", 0.7534, 0.9664, 0.9571], ["O", 0.9979, 0.277, 0.7514], ["Y", 0.5398, 0.0683, 0.6502], ["O", 0.5793, 0.7096, 0.958], ["O", 0.6875, 0.6987, 0.8717], ["O", 0.2348, 0.9823, 0.9441], ["O", 0.4596, 0.0002, 0.5122], ["O", 0.2062, 0.2529, 0.7756], ["O", 0.9612, 0.9237, 0.7236], ["Hf", 0.1869, 0.6545, 0.5577], ["O", 0.7035, 0.5441, 0.5745], ["O", 0.3816, 0.4604, 0.6213], ["O", 0.1206, 0.2355, 0.8543], ["O", 0.3364, 0.5872, 0.5373], ["Hf", 0.574, 0.1965, 0.7692], ["O", 0.4994, 0.2238, 0.5564], ["O", 0.7779, 0.8018, 0.7067], ["O", 0.753, 0.5531, 0.7869], ["Y", 0.125, 0.0567, 0.5944], ["O", 0.9055, 0.4957, 0.6212], ["O", 0.6322, 0.1042, 0.4805], ["O", 0.4611, 0.8497, 0.8013], ["Hf", 0.2674, 0.8555, 0.8142], ["O", 0.1551, 0.5888, 0.8751], ["Hf", 0.463, 0.9509, 0.7453], ["Y", 0.6822, 0.4312, 0.7044], ["Hf", 0.8123, 0.1044, 0.8422], ["Hf", 0.0502, 0.1789, 0.8018], ["O", 0.5748, 0.715, 0.6313], ["Hf", 0.9544, 0.2364, 0.6822], ["Y", 0.3957, 0.3464, 0.9179], ["O", 0.5079, 0.4507, 0.5417], ["O", 0.3002, 0.995, 0.8547], ["Y", 0.0937, 0.6315, 0.7784], ["O", 0.6039, 0.3962, 0.6433], ["O", 0.3025, 0.3985, 0.8583], ["O", 0.5081, 0.77, 0.5529], ["O", 0.7468, 0.1841, 0.8967], ["O", 0.757, 0.8432, 0.7887], ["O", 0.8902, 0.2621, 0.827], ["O", 0.0605, 0.2439, 0.9423], ["Hf", 0.6427, 0.7044, 0.6868], ["O", 0.7039, 0.4625, 0.8677], ["O", 0.833, 0.1229, 0.6874], ["Y", 0.1418, 0.1069, 0.9049], ["O", 0.25, 0.4307, 0.9473], ["O", 0.1079, 0.1658, 0.6951], ["O", 0.5919, 0.0594, 0.7225], ["O", 0.2649, 0.8056, 0.5215], ["O", 0.7171, 0.4956, 0.9516], ["O", 0.676, 0.1646, 0.6064], ["O", 0.3115, 0.1931, 0.8992], ["O", 0.4144, 0.9464, 0.6794], ["Y", 0.1344, 0.9834, 0.7279], ["Y", 0.862, 0.5882, 0.8534], ["O", 0.8413, 0.7555, 0.6114], ["O", 0.8664, 0.3509, 0.9822], ["Y", 0.0356, 0.3736, 0.5899], ["O", 0.0459, 0.9919, 0.535], ["O", 0.2818, 0.6764, 0.7984], ["O", 0.1622, 0.5073, 0.589], ["O", 0.4789, 0.5178, 0.9017], ["O", 0.2859, 0.9479, 0.5984], ["Y", 0.8798, 0.8963, 0.9157], ["Hf", 0.6069, 0.105, 0.5464], ["Y", 0.3445, 0.3133, 0.5726], ["O", 0.7018, 0.3435, 0.7735], ["Hf", 0.0976, 0.7251, 0.9056], ["O", 0.3046, 0.4016, 0.6994], ["O", 0.5339, 0.9801, 0.5876], ["O", 0.5376, 0.301, 0.7191], ["Hf", 0.9617, 0.529, 0.6826], ["O", 0.5271, 0.978, 0.8991], ["O", 0.5433, 0.2372, 0.9419], ["O", 0.7061, 0.9592, 0.6486]]}, "structure_after_r2scan": {"lattice_angstrom": [[11.814, 0.0, 0.0], [0.0, 11.814, 0.0], [0.0, 0.0, 31.326]], "sites_fractional": [["Ga", 0.0013, 0.9883, 0.4756], ["Ga", 0.2555, 0.2919, 0.4557], ["Ga", 0.0056, 0.5369, 0.4814], ["Ga", 0.2231, 0.747, 0.4684], ["Ga", 0.5154, 0.0139, 0.457], ["Ga", 0.7112, 0.2405, 0.47], ["Ga", 0.3925, 0.4974, 0.4998], ["Ga", 0.7749, 0.7857, 0.4749], ["As", 0.1049, 0.3937, 0.4239], ["Sb", 0.3661, 0.1324, 0.4179], ["As", 0.1184, 0.8789, 0.4232], ["Sb", 0.376, 0.623, 0.4301], ["As", 0.6066, 0.3812, 0.4273], ["Sb", 0.882, 0.1365, 0.4309], ["As", 0.6319, 0.872, 0.4235], ["Sb", 0.8646, 0.6261, 0.4272], ["Ga", 0.0074, 0.25, 0.3774], ["Ga", 0.2345, 0.9974, 0.3755], ["Ga", 0.0035, 0.7461, 0.378], ["Ga", 0.2425, 0.5054, 0.3782], ["Ga", 0.5167, 0.2568, 0.3757], ["Ga", 0.7502, 0.0073, 0.3794], ["Ga", 0.5118, 0.7453, 0.3786], ["Ga", 0.7326, 0.4906, 0.3795], ["As", 0.125, 0.125, 0.33], ["Sb", 0.375, 0.375, 0.33], ["As", 0.125, 0.625, 0.33], ["Sb", 0.375, 0.875, 0.33], ["As", 0.625, 0.125, 0.33], ["Sb", 0.875, 0.375, 0.33], ["As", 0.625, 0.625, 0.33], ["Sb", 0.875, 0.875, 0.33], ["Ga", 0.0087, 0.0, 0.2828], ["Ga", 0.2413, 0.25, 0.2828], ["Ga", 0.0087, 0.5, 0.2828], ["Ga", 0.2413, 0.75, 0.2828], ["Ga", 0.5087, 0.0, 0.2828], ["Ga", 0.7413, 0.25, 0.2828], ["Ga", 0.5087, 0.5, 0.2828], ["Ga", 0.7413, 0.75, 0.2828], ["As", 0.125, 0.375, 0.2357], ["Sb", 0.375, 0.125, 0.2357], ["As", 0.125, 0.875, 0.2357], ["Sb", 0.375, 0.625, 0.2357], ["As", 0.625, 0.375, 0.2357], ["Sb", 0.875, 0.125, 0.2357], ["As", 0.625, 0.875, 0.2357], ["Sb", 0.875, 0.625, 0.2357], ["Ga", 0.0087, 0.25, 0.1886], ["Ga", 0.2413, 0.0, 0.1886], ["Ga", 0.0087, 0.75, 0.1886], ["Ga", 0.2413, 0.5, 0.1886], ["Ga", 0.5087, 0.25, 0.1886], ["Ga", 0.7413, 0.0, 0.1886], ["Ga", 0.5087, 0.75, 0.1886], ["Ga", 0.7413, 0.5, 0.1886], ["As", 0.125, 0.125, 0.1414], ["Sb", 0.375, 0.375, 0.1414], ["As", 0.125, 0.625, 0.1414], ["Sb", 0.375, 0.875, 0.1414], ["As", 0.625, 0.125, 0.1414], ["Sb", 0.875, 0.375, 0.1414], ["As", 0.625, 0.625, 0.1414], ["Sb", 0.875, 0.875, 0.1414], ["Ga", 0.0136, 0.9989, 0.0944], ["Ga", 0.2343, 0.2576, 0.092], ["Ga", 0.0029, 0.508, 0.0927], ["Ga", 0.2498, 0.7388, 0.0949], ["Ga", 0.5018, 0.009, 0.0951], ["Ga", 0.7495, 0.2414, 0.0937], ["Ga", 0.5081, 0.4983, 0.0924], ["Ga", 0.7426, 0.7457, 0.0945], ["As", 0.1155, 0.3869, 0.044], ["Sb", 0.3717, 0.1356, 0.0439], ["As", 0.1391, 0.8719, 0.0512], ["Sb", 0.3717, 0.6167, 0.0413], ["As", 0.6306, 0.3679, 0.0484], ["Sb", 0.8909, 0.1228, 0.0435], ["As", 0.6159, 0.8706, 0.054], ["Sb", 0.8787, 0.6374, 0.0405], ["Ga", 0.9931, 0.2777, 0.9928], ["Ga", 0.2757, 0.9674, 0.0038], ["Ga", 0.041, 0.7579, 0.9983], ["Ga", 0.2086, 0.5243, 0.992], ["Ga", 0.5377, 0.2292, 0.9992], ["Ga", 0.7296, 0.998, 0.0125], ["Ga", 0.4895, 0.7746, 0.0026], ["Ga", 0.7711, 0.4679, 0.0044], ["O", 0.1011, 0.8347, 0.8536], ["Hf", 0.4293, 0.3619, 0.6668], ["Y", 0.3124, 0.2362, 0.826], ["Y", 0.2141, 0.5643, 0.6568], ["O", 0.7212, 0.9743, 0.8732], ["O", 0.3054, 0.3633, 0.5025], ["O", 0.3891, 0.8772, 0.9789], ["Hf", 0.1463, 0.342, 0.7206], ["Hf", 0.7978, 0.0765, 0.6207], ["O", 0.8939, 0.0718, 0.7877], ["O", 0.2799, 0.9336, 0.75], ["O", 0.116, 0.0361, 0.7973], ["O", 0.1586, 0.2399, 0.5795], ["O", 0.7602, 0.5956, 0.6942], ["Hf", 0.6058, 0.6013, 0.9166], ["Y", 0.4639, 0.6056, 0.5856], ["Hf", 0.2839, 0.8436, 0.6543], ["O", 0.4954, 0.3173, 0.816], ["O", 0.9278, 0.4536, 0.892], ["Hf", 0.3831, 0.8963, 0.5519], ["O", 0.8456, 0.3883, 0.7074], ["O", 0.0453, 0.6501, 0.6554], ["Y", 0.9676, 0.9029, 0.8074], ["O", 0.9451, 0.4984, 0.8011], ["O", 0.7572, 0.9891, 0.5637], ["O", 0.0271, 0.8492, 0.9504], ["O", 0.7702, 0.7568, 0.5338], ["O", 0.9438, 0.0257, 0.8702], ["Y", 0.9462, 0.8132, 0.6669], ["Y", 0.6095, 0.858, 0.8396], ["O", 0.1251, 0.6467, 0.9683], ["Y", 0.7612, 0.9905, 0.732], ["O", 0.1259, 0.6335, 0.4929], ["Hf", 0.5925, 0.4652, 0.8148], ["O", 0.915, 0.7201, 0.8068], ["Y", 0.6494, 0.84, 0.5892], ["Hf", 0.6304, 0.0694, 0.9246], ["O", 0.2972, 0.7054, 0.6943], ["O", 0.9447, 0.968, 0.6138], ["O", 0.4684, 0.5752, 0.8088], ["O", 0.0456, 0.3867, 0.6634], ["O", 0.1311, 0.8982, 0.6654], ["O", 0.2896, 0.7581, 0.8972], ["O", 0.5271, 0.8064, 0.7288], ["Hf", 0.8003, 0.7071, 0.7593], ["O", 0.1025, 0.8277, 0.7697], ["O", 0.2774, 0.7153, 0.6088], ["Y", 0.323, 0.5895, 0.8578], ["O", 0.9438, 0.5003, 0.5344], ["O", 0.9248, 0.2145, 0.6178], ["O", 0.8896, 0.8858, 0.4897], ["Y", 0.106, 0.4002, 0.8929], ["Y", 0.7893, 0.3588, 0.9132], ["Hf", 0.8572, 0.3772, 0.7779], ["Hf", 0.3485, 0.9116, 0.9122], ["O", 0.4188, 0.1145, 0.7812], ["O", 0.9429, 0.6736, 0.7264], ["Y", 0.6337, 0.3683, 0.5736], ["O", 0.6726, 0.1085, 0.7983], ["O", 0.5345, 0.5758, 0.7142], ["Hf", 0.9078, 0.8746, 0.5566], ["O", 0.3971, 0.2251, 0.6368], ["Y", 0.4068, 0.6793, 0.7536], ["O", 0.7151, 0.2516, 0.5287], ["Hf", 0.8428, 0.6119, 0.5739], ["O", 0.0915, 0.5037, 0.7281], ["O", 0.6219, 0.0989, 0.9904], ["O", 0.9265, 0.7196, 0.8957], ["O", 0.0112, 0.7395, 0.5616], ["O", 0.7464, 0.9616, 0.955], ["O", 0.9804, 0.2827, 0.7502], ["Y", 0.5253, 0.0769, 0.6501], ["O", 0.5615, 0.7138, 0.9573], ["O", 0.6726, 0.7068, 0.8726], ["O", 0.2323, 0.9982, 0.9479], ["O", 0.4554, 0.9994, 0.5109], ["O", 0.1868, 0.26, 0.7737], ["O", 0.9406, 0.933, 0.7217], ["Hf", 0.1726, 0.6629, 0.5577], ["O", 0.6929, 0.5486, 0.5717], ["O", 0.3599, 0.467, 0.6213], ["O", 0.1065, 0.239, 0.8529], ["O", 0.3218, 0.5934, 0.5377], ["Hf", 0.5568, 0.2058, 0.769], ["O", 0.4858, 0.2266, 0.5542], ["O", 0.7556, 0.8084, 0.7074], ["O", 0.721, 0.5742, 0.7879], ["Y", 0.1107, 0.0626, 0.5949], ["O", 0.8896, 0.5035, 0.6208], ["O", 0.6264, 0.1066, 0.4795], ["O", 0.436, 0.8604, 0.8029], ["Hf", 0.2386, 0.8715, 0.8106], ["O", 0.1304, 0.5863, 0.8706], ["Hf", 0.4442, 0.9597, 0.7456], ["Y", 0.6625, 0.4373, 0.703], ["Hf", 0.7986, 0.1089, 0.8414], ["Hf", 0.0358, 0.1834, 0.8007], ["O", 0.5603, 0.7202, 0.6326], ["Hf", 0.9369, 0.2448, 0.6812], ["Y", 0.3853, 0.3507, 0.9169], ["O", 0.4907, 0.4547, 0.5432], ["O", 0.2736, 0.9815, 0.8614], ["Y", 0.0742, 0.6419, 0.7789], ["O", 0.582, 0.4093, 0.6413], ["O", 0.2863, 0.4071, 0.8571], ["O", 0.4935, 0.7735, 0.5546], ["O", 0.7319, 0.1854, 0.8958], ["O", 0.7444, 0.8576, 0.7897], ["O", 0.8753, 0.2663, 0.8265], ["O", 0.056, 0.2444, 0.9409], ["Hf", 0.6215, 0.7085, 0.6888], ["O", 0.6878, 0.4698, 0.8669], ["O", 0.815, 0.1324, 0.6863], ["Y", 0.14, 0.106, 0.9022], ["O", 0.2392, 0.4366, 0.9454], ["O", 0.0904, 0.1736, 0.6933], ["O", 0.5738, 0.0652, 0.7226], ["O", 0.2545, 0.8125, 0.5212], ["O", 0.7036, 0.4999, 0.9518], ["O", 0.6606, 0.1728, 0.606], ["O", 0.3005, 0.2015, 0.8947], ["O", 0.4004, 0.9529, 0.6789], ["Y", 0.1137, 0.9935, 0.725], ["Y", 0.8491, 0.5933, 0.8548], ["O", 0.8268, 0.7631, 0.6102], ["O", 0.8595, 0.3542, 0.9798], ["Y", 0.0218, 0.3805, 0.5894], ["O", 0.0342, 0.9966, 0.5349], ["O", 0.2607, 0.6935, 0.8006], ["O", 0.1441, 0.5179, 0.5893], ["O", 0.4653, 0.5233, 0.9005], ["O", 0.2727, 0.9546, 0.5979], ["Y", 0.8731, 0.8915, 0.9131], ["Hf", 0.5956, 0.1087, 0.5456], ["Y", 0.3321, 0.3172, 0.5724], ["O", 0.6826, 0.3573, 0.7725], ["Hf", 0.0991, 0.7279, 0.903], ["O", 0.2877, 0.4095, 0.6998], ["O", 0.5192, 0.9859, 0.5879], ["O", 0.524, 0.3012, 0.716], ["Hf", 0.9414, 0.5372, 0.6828], ["O", 0.5092, 0.9649, 0.9], ["O", 0.5305, 0.2388, 0.9399], ["O", 0.6915, 0.9682, 0.6489]]}, "definitions": "The barrier for holes is the channel's valence edge less the insulator's, and that for electrons is the insulator's conduction edge less the channel's. By our own rule, the glass's valence edge passes over one filled level for every 20 anions, which in oxides usually puts it 0.2 to 0.7 eV under the highest, and with nitrogen can put it further. Its conduction edge passes over up to as many empty levels that are spread over fewer than ten atoms.", "run_times": ["r²SCAN and HSE06 on the channel's crystal in our DFT code (8 atoms): 91 s on 16 vCPUs (AMD EPYC).", "melt, quench and vibrations of the glass with PET-MAD, 6 runs (99 atoms): 831 to 927 s each on 4 vCPUs (Intel Xeon).", "r²SCAN relaxation of the glass in our DFT code, 6 runs (99 atoms): 112 to 301 s each on 16 vCPUs (AMD EPYC, Intel Xeon).", "levels of the glass in our DFT code, once with HSE06 and twice with dielectric-dependent PBE0, 6 runs (99 atoms): 342 to 863 s each on 16 vCPUs (AMD EPYC, Intel Xeon).", "melt and quench of the insulator on the channel with PET-MAD, 10 runs (232 atoms): 831 to 1,155 s each on 16 vCPUs (Intel Xeon).", "r²SCAN relaxation of the stack in our DFT code, 10 runs (232 atoms): 315 to 903 s each on 16 vCPUs (AMD EPYC, Intel Xeon)."]}